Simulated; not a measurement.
{"formula": "C12H10Br4Hg2N4", "space_group": "P-1", "property": "band gap", "method": {"name": "HSE06, without phonons or spin–orbit coupling, but for the values that name the coupling", "program": "dft", "known_error": "In our tests on 150 semiconductors to which it gave 1 to 4 eV, HSE06 missed the measured gap by 0.3 eV on average, and was up to about 1 eV too narrow in ionic ones."}, "notes": ["The change that spin–orbit coupling makes to the gap is from HSE06 made self-consistent with it.", "In our tests on 16 gaps under 4 eV, HSE06 with the coupling was 0.2 eV narrower than measured on average, and it can be 1 eV narrower in an ionic crystal.", "Coordinates of k are in the reciprocal axes of the conventional cell."], "structure": {"cell": {"a": 4.033, "b": 9.188, "c": 11.744, "alpha": 87.91, "beta": 88.44, "gamma": 87.64}, "sites": [["Hg", "2i", 0.1071, 0.1309, 0.217], ["C", "2i", -0.0017, 0.8317, 0.3554], ["C", "2i", 0.026, 0.6842, 0.3873], ["C", "2i", 0.1976, 0.589, 0.3161], ["C", "2i", 0.3023, 0.7929, 0.1884], ["C", "2i", 0.3391, 0.6445, 0.2153], ["C", "2i", 0.453, 0.8484, 0.0828], ["N", "2i", 0.1302, 0.8843, 0.2581], ["N", "2i", 0.423, 0.9838, 0.0518], ["H", "2i", 0.0894, 0.3515, 0.5327], ["H", "2i", 0.1357, 0.0908, 0.5911], ["H", "2i", 0.2238, 0.4732, 0.337], ["H", "2i", 0.4055, 0.2294, 0.9691], ["H", "2i", 0.4757, 0.5738, 0.1571], ["Br", "2i", 0.0672, 0.6488, 0.904], ["Br", "2i", 0.4505, 0.8206, 0.6199]], "relaxed_in": "r²SCAN+rVV10", "starting_structure": "a measured one from the Crystallography Open Database"}, "values": {"band_gap_eV": 2.78, "gap_type": "indirect", "valence_top_at": "zone-boundary point k = (0, 0.5, 0.5)", "conduction_bottom_at": "Γ", "least_direct_gap_eV": 2.85, "least_direct_gap_at": "Γ", "band_gap_with_spin_orbit_eV": 2.7, "least_direct_gap_with_spin_orbit_eV": 2.75}, "ground_state": {"method": "r²SCAN+rVV10", "program": "dft", "energy_above_hull_meV_per_atom": 279, "band_gap_eV": 1.93, "band_gap_with_spin_orbit_eV": 1.89, "magnetic_order": "none"}, "run_times": {"this_property": ["HSE06 single point with band energies (32 atoms, 24 k-points, bands at 7 k-points): 33 s on 32 vCPUs (AMD EPYC).", "HSE06 single point with band energies (32 atoms, 8 k-points, bands at 1 k-point): 19 s on 16 vCPUs (AMD EPYC).", "HSE06+SOC single point with band energies (32 atoms, 8 k-points, bands at 1 k-point): 89 s on 16 vCPUs (AMD EPYC).", "Together these used 46 vCPU-minutes."]}}